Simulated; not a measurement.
{"series": "N going under TaSi₂(10-12)", "what_changes": "the coverage", "about": "These values are gathered from the members' own records, and the series may have further members that aren't given here. A pair of members is compared in the methods that have both. The methods disagree on it if two put it in opposite orders, each by more than any stated margin, and it's otherwise too close to tell if one is within that margin. Signs are counted likewise. A percentage is null where the mean size is within the margin. Agreement between methods doesn't show that they're right.", "quantities": [{"quantity": "the shallow state's energy over that on the face, in eV", "methods_and_checks": ["Plane-wave PAW DFT in VASP 6.6.1, with its usual datasets at 450 eV. rev-vdW-DF2 made the structures, from the proposals of the learned potential PET-MAD. RPBE, BEEF-vdW and r²SCAN+rVV10 are single points on those, with all lengths scaled to each one's own lattice. The face is an ideal one, in a small cell with no other defect, and energies are electronic unless they say otherwise. The shallow zone is the first 2 to 3 Å under the face, and the deep one the next as many. The values are for one atom going under, while any others stay on the face. Our check against measurements, mostly quoted ones, had only lone atoms in pure metals, with no halogen and only two on a lattice site. It added the interstitials' zero-point energies. For the deepest H's energy against the enthalpy of solution in the bulk, in 14 cases (H), rev-vdW-DF2 was off by a mean 0.11 eV (24% of their mean size), and by 21% in the changes between them, which met our mark. The first figure is 42% in RPBE, 52% in BEEF-vdW and 23% in r²SCAN+rVV10. For the face's state against the deepest, beside the enthalpy of segregation, in 15 cases (C, S, Si and H), rev-vdW-DF2 was off by a mean 0.29 eV (23% of their mean size), and by 56% in the changes between them, which missed our mark. The first figure is 25% in RPBE, 25% in BEEF-vdW and 30% in r²SCAN+rVV10. Those on a lattice site were off by 0.70 eV (50%) and 0.75 eV (79%), against measurements that we had marked beforehand as weak. For the barriers against measured ones, most of which are of diffusion in the bulk and were set beside the inner hop's, in 15 cases (C, H, N and O), rev-vdW-DF2 was off by a mean 0.24 eV (18% of their mean size), and by 34% in the changes between them, which missed our mark. The first figure is 17% in RPBE, 19% in BEEF-vdW and 19% in r²SCAN+rVV10."], "members": [{"member": "1.0 on each nm²", "rev-vdW-DF2": 1.68, "RPBE": 1.79, "BEEF-vdW": 1.79, "r²SCAN+rVV10": 1.79}, {"member": "4.9 on each nm²", "rev-vdW-DF2": 0.48, "RPBE": 0.59, "BEEF-vdW": 0.53, "r²SCAN+rVV10": 0.5}, {"member": "9.8 on each nm²", "note": "The layer has rebuilt the face, with one of the film's atoms 1.3 Å off its clean site. The film's sites are counted from that form, and other such forms may be lower. The shallow state isn't the lowest that was found. A structure with one of the film's atoms moved by over 1.5 Å lies 0.09 eV lower, in rev-vdW-DF2 on the structures' mesh, and such structures weren't sought for themselves. The top before the shallow state has a minimum on its inner side that lies 0.09 eV under that side's state, so the barrier from there is that much higher.", "rev-vdW-DF2": -0.14, "RPBE": 0.09, "BEEF-vdW": 0.08, "r²SCAN+rVV10": -0.02}], "agreement": {"margin": 0.05, "all methods": {"on_each_member's_sign": {"agree": 2, "disagree": 1}, "on_each_pair's_order": {"agree": 3, "disagree": 0}}, "RPBE against rev-vdW-DF2": {"on_each_member's_sign": {"agree": 2, "disagree": 1}, "on_each_pair's_order": {"agree": 3, "disagree": 0}, "mean_difference": 0.15, "mean_absolute_difference_as_percent_of_the_mean_size": 19.6, "mean_absolute_difference_in_changes_between_members_as_percent_of_their_mean_size": 6.6}, "BEEF-vdW against rev-vdW-DF2": {"on_each_member's_sign": {"agree": 2, "disagree": 1}, "on_each_pair's_order": {"agree": 3, "disagree": 0}, "mean_difference": 0.127, "mean_absolute_difference_as_percent_of_the_mean_size": 16.5, "mean_absolute_difference_in_changes_between_members_as_percent_of_their_mean_size": 9.3}, "r²SCAN+rVV10 against rev-vdW-DF2": {"on_each_member's_sign": {"agree": 2, "disagree": 0, "too_close_to_tell": 1}, "on_each_pair's_order": {"agree": 3, "disagree": 0}, "mean_difference": 0.0833, "mean_absolute_difference_as_percent_of_the_mean_size": 10.9, "mean_absolute_difference_in_changes_between_members_as_percent_of_their_mean_size": 5.5}}}, {"quantity": "the deep state's energy over that on the face, in eV", "methods_and_checks": ["Plane-wave PAW DFT in VASP 6.6.1, with its usual datasets at 450 eV. rev-vdW-DF2 made the structures, from the proposals of the learned potential PET-MAD. RPBE, BEEF-vdW and r²SCAN+rVV10 are single points on those, with all lengths scaled to each one's own lattice. The face is an ideal one, in a small cell with no other defect, and energies are electronic unless they say otherwise. The shallow zone is the first 2 to 3 Å under the face, and the deep one the next as many. The values are for one atom going under, while any others stay on the face. Our check against measurements, mostly quoted ones, had only lone atoms in pure metals, with no halogen and only two on a lattice site. It added the interstitials' zero-point energies. For the deepest H's energy against the enthalpy of solution in the bulk, in 14 cases (H), rev-vdW-DF2 was off by a mean 0.11 eV (24% of their mean size), and by 21% in the changes between them, which met our mark. The first figure is 42% in RPBE, 52% in BEEF-vdW and 23% in r²SCAN+rVV10. For the face's state against the deepest, beside the enthalpy of segregation, in 15 cases (C, S, Si and H), rev-vdW-DF2 was off by a mean 0.29 eV (23% of their mean size), and by 56% in the changes between them, which missed our mark. The first figure is 25% in RPBE, 25% in BEEF-vdW and 30% in r²SCAN+rVV10. Those on a lattice site were off by 0.70 eV (50%) and 0.75 eV (79%), against measurements that we had marked beforehand as weak. For the barriers against measured ones, most of which are of diffusion in the bulk and were set beside the inner hop's, in 15 cases (C, H, N and O), rev-vdW-DF2 was off by a mean 0.24 eV (18% of their mean size), and by 34% in the changes between them, which missed our mark. The first figure is 17% in RPBE, 19% in BEEF-vdW and 19% in r²SCAN+rVV10."], "members": [{"member": "1.0 on each nm²", "rev-vdW-DF2": 2.61, "RPBE": 2.73, "BEEF-vdW": 2.75, "r²SCAN+rVV10": 2.72}, {"member": "4.9 on each nm²", "rev-vdW-DF2": 1.73, "RPBE": 1.88, "BEEF-vdW": 1.89, "r²SCAN+rVV10": 1.76}], "agreement": {"margin": 0.05, "all methods": {"on_each_member's_sign": {"agree": 2, "disagree": 0}, "on_each_pair's_order": {"agree": 1, "disagree": 0}}, "RPBE against rev-vdW-DF2": {"on_each_member's_sign": {"agree": 2, "disagree": 0}, "on_each_pair's_order": {"agree": 1, "disagree": 0}, "mean_difference": 0.135, "mean_absolute_difference_as_percent_of_the_mean_size": 6.2, "mean_absolute_difference_in_changes_between_members_as_percent_of_their_mean_size": 3.4}, "BEEF-vdW against rev-vdW-DF2": {"on_each_member's_sign": {"agree": 2, "disagree": 0}, "on_each_pair's_order": {"agree": 1, "disagree": 0}, "mean_difference": 0.15, "mean_absolute_difference_as_percent_of_the_mean_size": 6.9, "mean_absolute_difference_in_changes_between_members_as_percent_of_their_mean_size": 2.3}, "r²SCAN+rVV10 against rev-vdW-DF2": {"on_each_member's_sign": {"agree": 2, "disagree": 0}, "on_each_pair's_order": {"agree": 1, "disagree": 0}, "mean_difference": 0.07, "mean_absolute_difference_as_percent_of_the_mean_size": 3.2, "mean_absolute_difference_in_changes_between_members_as_percent_of_their_mean_size": 9.1}}}, {"quantity": "the barrier from the face to the shallow state, in eV", "methods_and_checks": ["Plane-wave PAW DFT in VASP 6.6.1, with its usual datasets at 450 eV. rev-vdW-DF2 made the structures, from the proposals of the learned potential PET-MAD. RPBE, BEEF-vdW and r²SCAN+rVV10 are single points on those, with all lengths scaled to each one's own lattice. The face is an ideal one, in a small cell with no other defect, and energies are electronic unless they say otherwise. The shallow zone is the first 2 to 3 Å under the face, and the deep one the next as many. The values are for one atom going under, while any others stay on the face. Our check against measurements, mostly quoted ones, had only lone atoms in pure metals, with no halogen and only two on a lattice site. It added the interstitials' zero-point energies. For the deepest H's energy against the enthalpy of solution in the bulk, in 14 cases (H), rev-vdW-DF2 was off by a mean 0.11 eV (24% of their mean size), and by 21% in the changes between them, which met our mark. The first figure is 42% in RPBE, 52% in BEEF-vdW and 23% in r²SCAN+rVV10. For the face's state against the deepest, beside the enthalpy of segregation, in 15 cases (C, S, Si and H), rev-vdW-DF2 was off by a mean 0.29 eV (23% of their mean size), and by 56% in the changes between them, which missed our mark. The first figure is 25% in RPBE, 25% in BEEF-vdW and 30% in r²SCAN+rVV10. Those on a lattice site were off by 0.70 eV (50%) and 0.75 eV (79%), against measurements that we had marked beforehand as weak. For the barriers against measured ones, most of which are of diffusion in the bulk and were set beside the inner hop's, in 15 cases (C, H, N and O), rev-vdW-DF2 was off by a mean 0.24 eV (18% of their mean size), and by 34% in the changes between them, which missed our mark. The first figure is 17% in RPBE, 19% in BEEF-vdW and 19% in r²SCAN+rVV10."], "members": [{"member": "1.0 on each nm²", "rev-vdW-DF2": 2.2, "RPBE": 2.23, "BEEF-vdW": 2.24, "r²SCAN+rVV10": 2.36}, {"member": "4.9 on each nm²", "rev-vdW-DF2": 0.96, "RPBE": 0.99, "BEEF-vdW": 0.94, "r²SCAN+rVV10": 1.06}], "agreement": {"margin": 0.05, "all methods": {"on_each_member's_sign": {"agree": 2, "disagree": 0}, "on_each_pair's_order": {"agree": 1, "disagree": 0}}, "RPBE against rev-vdW-DF2": {"on_each_member's_sign": {"agree": 2, "disagree": 0}, "on_each_pair's_order": {"agree": 1, "disagree": 0}, "mean_difference": 0.03, "mean_absolute_difference_as_percent_of_the_mean_size": 1.9, "mean_absolute_difference_in_changes_between_members_as_percent_of_their_mean_size": 0.0}, "BEEF-vdW against rev-vdW-DF2": {"on_each_member's_sign": {"agree": 2, "disagree": 0}, "on_each_pair's_order": {"agree": 1, "disagree": 0}, "mean_difference": 0.01, "mean_absolute_difference_as_percent_of_the_mean_size": 1.9, "mean_absolute_difference_in_changes_between_members_as_percent_of_their_mean_size": 4.8}, "r²SCAN+rVV10 against rev-vdW-DF2": {"on_each_member's_sign": {"agree": 2, "disagree": 0}, "on_each_pair's_order": {"agree": 1, "disagree": 0}, "mean_difference": 0.13, "mean_absolute_difference_as_percent_of_the_mean_size": 8.2, "mean_absolute_difference_in_changes_between_members_as_percent_of_their_mean_size": 4.8}}}]}